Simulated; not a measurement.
{"formula": "La2YMnS5", "space_group": "Cmc2_1", "property": "band gap", "method": {"name": "HSE06, without phonons or spin–orbit coupling", "program": "dft", "known_error": "In our tests HSE06 left no gap in two magnets that are measured to have one of about 1 eV or more."}, "notes": ["The calculation keeps the crystal's symmetry, so it could miss a gap that needs orbitals or charges to order, or atoms to pair.", "The remaining notes are on the crystal's structure and ground state.", "Without a U, r²SCAN can turn an insulating sulfide or selenide with moments into a metal, as r²SCAN did GaV₄S₈ in our tests, though most such metals had no gap in HSE06 either.", "r²SCAN can give a metal moments that are too large, or that the real one lacks, and can choose the wrong order."], "caution": "The crystal's structure or ground state is in some doubt; see the notes after the results.", "values": {"band_gap_eV": 0.0}, "structure": {"cell": {"a": 3.97, "b": 16.902, "c": 12.159}, "sites": [["La", "4a", 0, 0.1118, 0], ["La", "4a", 0, 0.1322, 0.3698], ["Y", "4a", 0, 0.2, 0.6698], ["Mn", "4a", 0, 0.4561, 0.2386], ["S", "4a", 0, 0.0423, 0.6354], ["S", "4a", 0, 0.2892, 0.0147], ["S", "4a", 0, 0.3175, 0.3256], ["S", "4a", 0, 0.3594, 0.6824], ["S", "4a", 0, 0.4923, 0.916]], "relaxed_in": "r²SCAN", "starting_structure": "a calculated one from the Alexandria database"}, "ground_state": {"method": "r²SCAN", "program": "dft", "energy_above_hull_meV_per_atom": 47, "band_gap_eV": 0.0, "magnetic_order": "antiferromagnetic"}, "notes_on_the_results": {"notes": ["The remaining notes are on the crystal's structure and ground state.", "The crystal's relaxation moved far from the starting structure."]}, "run_times": {"this_property": ["HSE06 single point with band energies, 2 runs (36 atoms, 12 k-points, bands at 13 k-points, spin-polarised): 2.7 to 6.3 min each on 32 vCPUs.", "PBEsol+U single point, 2 runs (36 atoms, 4 k-points, spin-polarised): 23 s each on 4 vCPUs (AMD EPYC).", "PBEsol+U search for the lowest filling of the orbitals (36 atoms, 4 k-points, spin-polarised, light settings): 29 s on 4 vCPUs (AMD EPYC).", "Together these used 4.9 vCPU-hours."]}}